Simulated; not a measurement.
{"formula": "In2AsP", "space_group": "P-4m2", "property": "refractive index and optical absorption", "method": {"name": "r²SCAN+rVV10 by independent particles, moved to HSE06's gap, without excitons, local fields, phonons or spin–orbit coupling", "program": "dft", "known_error": "In our tests on 54 crystals with direct gaps over 1.2 eV, it missed the refractive index measured below the gap by 3% on average, while Abbe numbers were about a quarter too high, and absorption near the edge was often only half the measured."}, "caution": "Some of these results are doubtful; see the notes after them.", "values": {"refractive_index_at_long_wavelengths": 3.21, "electronic_permittivity": 10.3, "refractive_index_at_589_nm": 3.6, "refractive_index_at_589_nm_by_polarisation": {"across c": 3.6, "along c": 3.59}, "birefringence_at_long_wavelengths": 0.003, "birefringence_at_589_nm": 0.012, "abbe_number": null, "onset_of_direct_absorption_at_1_per_μm_eV": 0.95, "onset_above_band_gap_eV": 0.06, "onset_of_direct_absorption_at_10_per_μm_eV": 2.35, "direct_absorption_at_589_nm_per_μm": 7.4, "efficiency_of_an_ideal_solar_cell_0.5_μm_thick_by_direct_absorption_percent": 27.1}, "structure": {"cell": {"a": 4.231, "c": 5.98}, "sites": [["In", "2g", 0, 0.5, 0.2578], ["As", "1a", 0, 0, 0], ["P", "1c", 0.5, 0.5, 0.5]], "relaxed_in": "r²SCAN+rVV10", "starting_structure": "a calculated one from the Materials Project"}, "ground_state": {"method": "r²SCAN+rVV10", "program": "dft", "energy_above_hull_meV_per_atom": 5, "magnetic_order": "none"}, "notes_on_the_results": {"notes": ["Every transition is moved up by 0.32 eV, which makes the least direct gap 0.89 eV, as in HSE06. That is also its band gap.", "The transition across r²SCAN+rVV10's least direct gap, at Γ, is allowed: its Kane energy 2|p|²/m is 13.89 eV, as a mean over polarisations. That is summed over the 3 transitions within about 0.03 eV of the lowest.", "The polarisations' onsets lie close together: their spread, from where one reaches 1 per μm to where all do, is 0.02 eV.", "Up to 8 eV, the mean ε₂, smoothed, has peaks of 11 at 2.9 eV and 25 at 4.7 eV.", "Light of 589 nm lies above the direct gap, so the index there is the real part of a complex one, which we haven't tested and which can change fast with the wavelength. The mean index rises by 0.4936 from 656 to 486 nm, for an Abbe number of 5.3, which doesn't count, since the crystal absorbs at or near those wavelengths.", "Sunlight (AM1.5G) offers 52.1 mA/cm² above the band gap of 0.89 eV, of which a film 500 nm thick on a mirror, with no reflection at its front, absorbs 49.0. With only the radiative loss of a perfect absorber with that gap, a film's efficiency would be 27.1%.", "Spin–orbit coupling, which is left out, narrows the band gap by 0.07 eV, and may move the onsets by as much.", "The onsets share the error of HSE06's gap. In our tests on 27 semiconductors to which it gave under 1 eV, HSE06 missed the measured gap by 0.2 eV on average.", "The remaining notes are on the crystal's structure and ground state.", "At its size, the gap in r²SCAN+rVV10 is typically 20 to 40% too narrow, by our tests, and can be under half the real one."]}, "run_times": {"this_property": ["HSE06 single point (4 atoms, 245 k-points): 15 s on 16 vCPUs (AMD EPYC).", "r²SCAN+rVV10 single point with independent-particle optics, 2 runs (4 atoms, 294 k-points): 10 s (1 k-point for the optics, 7 empty bands) and 2.5 min (20 empty bands) on 4 vCPUs (AMD EPYC).", "Together these used 15 vCPU-minutes."]}}